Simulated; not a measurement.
{"formula": "Ba3SrPo4", "space_group": "Cmmm", "property": "refractive index and optical absorption", "method": {"name": "r²SCAN+rVV10 by independent particles, moved to HSE06's gap, without excitons, local fields, phonons or spin–orbit coupling", "program": "dft", "known_error": "In our tests on 54 crystals with direct gaps over 1.2 eV, it missed the refractive index measured below the gap by 3% on average, while Abbe numbers were about a quarter too high, and absorption near the edge was often only half the measured."}, "notes": ["If p, d or f levels of Po form a band edge, spin–orbit coupling mixes them, which can brighten a weak or forbidden transition, though not one that parity forbids.", "The onsets share the error of HSE06's gap. We have no test against measurement on compounds of Po or At, and in our tests on 56 of Tl, Pb or Bi, HSE06 without spin–orbit coupling missed the measured gap by 0.5 eV on average, and was usually too wide.", "The remaining notes are on the crystal's structure and ground state.", "Nearly all the compounds of Po from which the hull is built are copies of like elements' compounds, so a missing competing phase is likelier than usual.", "Without spin–orbit coupling, the gap in r²SCAN+rVV10 of a compound of Pb, Bi or Po can be far wider than the real one, as it is in PbTe and Bi₂Te₃.", "With spin–orbit coupling a gap in r²SCAN+rVV10 is usually too narrow, so it needn't be nearer the real one than the gap without."], "caution": "Some of these results are doubtful; see the notes after them.", "structure": {"cell": {"a": 9.995, "b": 14.135, "c": 4.997}, "sites": [["Ba", "2a", 0, 0, 0], ["Ba", "4f", 0.25, 0.25, 0.5], ["Sr", "2b", 0.5, 0, 0], ["Po", "4h", 0.2582, 0, 0.5], ["Po", "4i", 0, 0.2541, 0]], "relaxed_in": "r²SCAN+rVV10", "starting_structure": "a guess, made by putting other elements into another crystal's structure, with its cell estimated from like compounds, by learned potentials and a fit to DFT's volumes"}, "values": {"refractive_index_at_long_wavelengths": 2.48, "electronic_permittivity": 6.14, "refractive_index_at_589_nm": 2.77, "birefringence_at_long_wavelengths": 0.002, "birefringence_at_589_nm": 0.004, "abbe_number": null, "onset_of_direct_absorption_at_1_per_μm_eV": 2.55, "onset_above_band_gap_eV": 0.48, "onset_of_direct_absorption_at_10_per_μm_eV": 2.77, "direct_absorption_at_589_nm_per_μm": 0.02, "efficiency_of_an_ideal_solar_cell_0.5_μm_thick_by_direct_absorption_percent": 10.0}, "ground_state": {"method": "r²SCAN+rVV10", "program": "dft", "energy_above_hull_meV_per_atom": 8, "magnetic_order": "none"}, "notes_on_the_results": {"notes": ["Every transition is moved up by 0.32 eV, which makes the least direct gap 2.07 eV, as in HSE06. That is also its band gap.", "The transition across r²SCAN+rVV10's least direct gap, at Γ, is weak: its Kane energy 2|p|²/m is 0.06 eV, as a mean over polarisations (0.06 along a, 0.00 along b and 0.13 along c). That is summed over the 3 transitions within about 0.03 eV of the lowest. The first transition at that point whose mean Kane energy is 1 eV or more lies 0.54 eV higher.", "Direct absorption that is under 1 per μm, but can still matter in a thick piece, begins at the least direct gap of 2.07 eV.", "The polarisations' onsets lie close together: their spread, from where one reaches 1 per μm to where all do, is 0.05 eV.", "Up to 9 eV, the mean ε₂, smoothed by 0.1 eV, has a peak of 9.6 at 5.2 eV.", "Light of 589 nm lies above the direct gap, so the index there is the real part of a complex one, which we haven't tested and which can change fast with the wavelength. The mean index rises by 0.4282 from 656 to 486 nm, for an Abbe number of 4.1, which doesn't count, since the crystal absorbs at or near those wavelengths.", "Sunlight (AM1.5G) offers 13.1 mA/cm² above the band gap of 2.07 eV, of which a film 500 nm thick on a mirror, with no reflection at its front, absorbs 6.2. With only the radiative loss of a perfect absorber with that gap, a film's efficiency would be 10.0%.", "Spin–orbit coupling, which is left out, narrows the least direct gap by 0.81 eV, and may move the onsets by as much. The absorption at 589 nm could then be much stronger. A solar cell's efficiency could be far from this one."]}, "run_times": {"this_property": ["HSE06 single point with band energies (8 atoms, 45 k-points, bands at 3 k-points): 40 s on 16 vCPUs (Intel Xeon).", "r²SCAN+rVV10 single point with independent-particle optics, 2 runs (8 atoms, 54 k-points): 38 s (1 k-point for the optics, 39 empty bands) and 12 min (79 empty bands, k·p interpolation between the k-points) on 4 vCPUs (Intel Xeon).", "Together these used 62 vCPU-minutes."]}}